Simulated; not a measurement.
{"formula": "LuNiBi", "space_group": "F-43m", "property": "lattice thermal conductivity", "of": {"temperature_K": 600}, "method": {"name": "the phonons' Boltzmann equation with three-phonon, four-phonon and isotope scattering, and wave-like tunnelling between branches, on forces from r²SCAN", "program": "The DFT code, phono3py 4.13 and FourPhonon 1.3, with our own scripts for the force constants", "known_error": "In our test of r²SCAN near 300 K on 44 crystals that are bonded in three dimensions, it lay typically 13% above single crystals' measured values and 50% above polycrystals', and one in ten was off by a factor of 2."}, "notes": ["The crystal is taken as perfectly ordered, and any mixing of its elements on one kind of site, as in a solid solution, would usually lower the conductivity, and greatly if their masses differ widely.", "The conductivity is a mean over directions, for the perfect lattice as it is at 0 K, whether or not that survives to this temperature.", "The force constants were fitted to the forces in 78 randomly displaced supercells, without the long-range forces of Born charges, for which the crystal's gap in r²SCAN is too narrow.", "The strongest bonds set the cubic forces' share, which says little of a loosely held atom.", "The carriers' medians are weighted by the heat that each mode carries, and that of the free path needn't be the product of the other two. These medians follow whichever modes still carry the heat, so more scattering can raise them.", "Branches are counted from the lowest at each wavevector.", "The phonons' mesh has 4,913 wavevectors, and a listed mode's share of the heat is that of all its equivalent wavevectors together. The modes nearest Γ also stand for the longer waves that the mesh misses, so their shares, and those of the lowest frequencies, depend on the mesh.", "Tunnelling between branches is in the conductivity, and is left out of the shares of the heat and of the medians.", "The grains' walls are taken to scatter every phonon.", "Wavevectors q are in the reciprocal axes of the conventional cell.", "The vibrations are calculated without spin–orbit coupling, which can shift them with such heavy atoms.", "The remaining notes are on the crystal's structure and ground state.", "Without spin–orbit coupling, the gap in r²SCAN of a compound of Pb, Bi or Po can be far wider than the real one, as it is in PbTe and Bi₂Te₃."], "structure": {"cell": {"a": 6.352}, "sites": [["Lu", "4a", 0, 0, 0], ["Ni", "4c", 0.25, 0.25, 0.25], ["Bi", "4b", 0.5, 0.5, 0.5]], "relaxed_in": "r²SCAN", "starting_structure": "a calculated one from the Materials Project"}, "values": {"conductivity_W_per_m_K": 6.1, "isotopically_pure_conductivity_W_per_m_K": 6.1, "conductivity_in_100_nm_grains_W_per_m_K": 4.2, "frequency_below_which_heat_is_carried_in_100_nm_grains_cm-1": {"50%": 71, "90%": 118}, "percent_of_heat_by_the_lowest_three_branches_in_100_nm_grains": 82, "lattice_thermal_diffusivity_mm2_per_s": 3.2, "isochoric_heat_capacity_MJ_per_m3_K": 1.92, "heat_carriers": {"median_free_path_nm": 23, "median_speed_km_per_s": 2.1, "median_lifetime_ps": 8.6, "percent_of_heat_capacity_that_carries_half_the_heat": 2.3}, "frequency_below_which_heat_is_carried_cm-1": {"50%": 57, "90%": 113}, "percent_of_heat_by_frequency_cm-1": {"0 to 20": 3, "20 to 40": 35, "40 to 60": 14, "60 to 80": 20, "80 to 100": 14, "100 to 120": 7, "120 to 140": 6, "over 140": 1}, "percent_of_heat_by_branch": {"1": 24, "2": 25, "3": 39, "4": 7, "5": 3, "6": 3, "7 to 9": 0}, "modes_that_carry_the_most_heat": [{"branch": 3, "at": "q = (1/17, 1/17, 1/17)", "equivalent_wavevectors": 8, "frequency_cm-1": 20, "speed_km_per_s": 3.7, "lifetime_ps": 220, "percent_of_heat": 9.7}, {"branch": 3, "at": "q = (2/17, 2/17, 0)", "equivalent_wavevectors": 12, "frequency_cm-1": 33, "speed_km_per_s": 3.7, "lifetime_ps": 53, "percent_of_heat": 2.7}, {"branch": 3, "at": "q = (3/17, 1/17, 1/17)", "equivalent_wavevectors": 24, "frequency_cm-1": 40, "speed_km_per_s": 3.8, "lifetime_ps": 24, "percent_of_heat": 2.3}, {"branch": 3, "at": "q = (2/17, 0, 0)", "equivalent_wavevectors": 6, "frequency_cm-1": 25, "speed_km_per_s": 4.0, "lifetime_ps": 66, "percent_of_heat": 2.3}, {"branch": 1, "at": "q = (3/17, 1/17, 1/17)", "equivalent_wavevectors": 24, "frequency_cm-1": 22, "speed_km_per_s": 2.1, "lifetime_ps": 74, "percent_of_heat": 2.2}, {"branch": 1, "at": "q = (2/17, 2/17, 0)", "equivalent_wavevectors": 12, "frequency_cm-1": 18, "speed_km_per_s": 2.1, "lifetime_ps": 140, "percent_of_heat": 2.1}, {"branch": 2, "at": "q = (3/17, 1/17, 1/17)", "equivalent_wavevectors": 24, "frequency_cm-1": 23, "speed_km_per_s": 2.2, "lifetime_ps": 52, "percent_of_heat": 1.8}, {"branch": 3, "at": "q = (5/17, 3/17, 1/17)", "equivalent_wavevectors": 48, "frequency_cm-1": 67, "speed_km_per_s": 3.4, "lifetime_ps": 9.9, "percent_of_heat": 1.4}], "heat_capacity_weighted_anharmonic_linewidth_percent_of_frequency": 2.0, "cubic_forces_at_classical_thermal_displacements_percent_of_harmonic": 21, "four_phonon_percent_of_heat_carrying_phonons_scattering": 12, "tunnelling_percent_of_conductivity": 2}, "ground_state": {"method": "r²SCAN", "program": "dft", "energy_above_hull_meV_per_atom": 0, "magnetic_order": "none"}, "notes_on_the_results": {"notes": ["The conductivity would be 15% higher without four-phonon scattering, and 4% lower in the relaxation-time approximation.", "Our own correction for the longest sound waves, which phono3py's mesh samples poorly, gives 7% of the conductivity.", "By the fitted force constants, the lowest optical mode at Γ is 131 cm⁻¹, with 52% of its kinetic energy on Lu and 48% on Bi; and the lowest mode of the waves that double the cell, at X, is 69 cm⁻¹, moving the atoms mostly along the wavevector, with 52% of its kinetic energy on Lu and 48% on Bi. A mode can be low because its atoms are heavy, so these shares needn't show which atom is held most loosely.", "A separate calculation of its harmonic spectrum, by frozen waves, found no imaginary mode at its own wavevectors."]}, "run_times": {"this_property": ["Drawing of randomly displaced supercells: 1 s on 4 vCPUs (AMD EPYC).", "r²SCAN single point, 82 runs: from 13 s (18 atoms, 48 k-points) to 67 s (30 atoms, 80 k-points) on 16 vCPUs (AMD EPYC), summing to 40 min.", "phono3py and FourPhonon, phonon Boltzmann transport with three-phonon scattering and randomly sampled four-phonon processes, after a fit of force constants to given forces (3 atoms, 4,913 three-phonon q-points): 83 s on 16 vCPUs (AMD EPYC).", "Together these used 11 vCPU-hours."]}}